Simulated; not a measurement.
{"formula": "ZnIn2Te4", "space_group": "I-42m", "property": "effective masses", "method": {"name": "r²SCAN+rVV10 without spin–orbit coupling or phonons, as the bare bands' conductivity masses, averaged over each edge's carriers at 300 K", "program": "The DFT code and BoltzTraP2 26.3.1", "known_error": "In our tests against HSE06 with spin–orbit coupling, r²SCAN's mean masses were 8% off for the electrons of 12 semiconductors and 13% off for the holes of nine, which were mostly too light."}, "notes": ["A carrier's mass is the harmonic mean over directions.", "The distance to the next band is the least at one k-point, among the states within 0.1 eV of the edge.", "Spin–orbit coupling on its heavy atoms can change the masses markedly.", "Spin–orbit coupling splits a degenerate valence top, and can make the holes' density-of-states mass lighter.", "The remaining notes are on the crystal's structure and ground state.", "Without spin–orbit coupling, a narrow gap in r²SCAN+rVV10 of a compound of Sb, Te, Hg or Tl can be too wide as well as too narrow.", "With spin–orbit coupling a gap in r²SCAN+rVV10 is usually too narrow, so it needn't be nearer the real one than the gap without."], "structure": {"cell": {"a": 6.195, "c": 12.246}, "sites": [["Zn", "2a", 0, 0, 0], ["In", "4d", 0, 0.5, 0.25], ["Te", "8i", 0.2363, 0.2363, 0.3927]], "relaxed_in": "r²SCAN+rVV10", "starting_structure": "a calculated one from the Alexandria database"}, "values": {"electron_mass_mₑ": 0.2, "electron_masses_by_direction_mₑ": {"in the ab plane": 0.2, "along c": 0.22}, "electron_density_of_states_mass_mₑ": 0.32, "effective_density_of_conduction_states_at_300_K_per_cm3": 4.6e+18, "conduction_bottom_at": "Γ", "distance_to_the_next_conduction_band_eV": 1.1, "hole_mass_mₑ": 0.47, "hole_masses_by_direction_mₑ": {"in the ab plane": 0.45, "along c": 0.53}, "hole_density_of_states_mass_mₑ": 1.1, "effective_density_of_valence_states_at_300_K_per_cm3": 2.7e+19, "valence_top_at": "Γ", "distance_to_the_next_valence_band_eV": 0.0}, "ground_state": {"method": "r²SCAN+rVV10", "program": "dft", "energy_above_hull_meV_per_atom": 0, "magnetic_order": "none"}, "notes_on_the_results": {"notes": ["Two bands meet at the valence top."]}, "run_times": {"this_property": ["r²SCAN+rVV10 single point with band energies (7 atoms, 36 k-points, bands at 30 k-points): 17 s on 4 vCPUs (AMD EPYC).", "r²SCAN+rVV10 single point with band energies, 5 runs (7 atoms, 36 k-points): from 12 s (bands at 156 k-points) to 19 s (bands at 257 k-points) on 16 vCPUs (AMD EPYC), summing to 80 s.", "BoltzTraP2, band interpolation and Boltzmann transport (7 atoms, 4 bands, 654 irreducible k-points): 19 s on 4 vCPUs (AMD EPYC).", "Together these used 24 vCPU-minutes."]}}